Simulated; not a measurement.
{"formula": "Cu4TiS4", "space_group": "I-42m", "property": "vacancy", "of": {"defect": "S vacancy", "charge": 0}, "method": {"name": "r²SCAN supercell, relaxed in a fixed cell", "program": "dft", "known_error": "In 25 pure metals the vacancy's energy was 0.3 eV from the measured one on average and up to 1.1 eV off, and five vacancies other than O's in compounds with a gap were 0.2 to 1.1 eV too low; no alloy or metallic compound was checked, and of magnetic compounds only two oxides, whose O vacancies were 0.3 and 0.9 eV too high."}, "notes": ["It is in a supercell of 72 atoms that repeats every 10.8 Å.", "In the compound the chemical potential of S is at most its element's, and wherever it is lower, the vacancy costs less by as much.", "Only the neutral defect was calculated, though in a crystal with a gap a charged one may cost less.", "The remaining notes are on the crystal's structure and ground state.", "r²SCAN puts Cu's and Ag's filled d levels too high, so such a compound's gap is typically 0.6 to 1.1 eV too narrow, and can close."], "values": {"formation_energy_with_its_atom_put_in_its_element_eV": 3.81, "the_same_with_no_atom_moved_eV": 4.65, "element_as": "orthorhombic S₈ (space group Fddd)", "change_of_net_moment_muB": 0.0}, "structure": {"cell": {"a": 5.414, "c": 10.552}, "sites": [["Cu", "4c", 0, 0.5, 0], ["Cu", "4e", 0, 0, 0.2585], ["Ti", "2a", 0, 0, 0], ["S", "8i", 0.2442, 0.2442, 0.1253]], "relaxed_in": "r²SCAN", "starting_structure": "a calculated one from the Materials Project"}, "ground_state": {"method": "r²SCAN", "program": "dft", "energy_above_hull_meV_per_atom": 0, "magnetic_order": "none"}, "notes_on_the_results": {"notes": ["Relaxing moves the nearest atoms: 1 Ti by 0.02 Å inwards; 4 Cu by 0.25 to 0.94 Å inwards. The distances that shorten by 0.4 Å or more, to under 3.6 Å, are 4 Cu–Cu from 3.84 to 2.57 Å and 2 Cu–Cu from 3.72 to 2.62 Å.", "The crystal's gap in r²SCAN is 1.60 eV, and the vacancy leaves no level deep in it, and no free electrons or holes. Its empty levels lie down to about 0.3 eV under the conduction band, and its filled levels lie in the valence band or near it, so any electrons that it frees lie that low, which doesn't rule out a deep donor.", "A learned potential (PET-OMat) gave DFT its first guess. It also pushed the atoms around this vacancy to look for other minima, and the lowest that it reached in that way led DFT to a higher form. From the undistorted crystal, DFT reached the same energy. Also relaxed: the same site from a pushed guess, 0.12 eV higher (its largest move is Cu's 2.03 Å and its shortest new contact is Cu–Cu at 2.50 Å)."]}, "run_times": {"this_property": ["The learned potential PET-OMat, relaxations of a supercell with a vacancy (71 atoms, 1 defect position): 85 s on 16 vCPUs (AMD EPYC).", "r²SCAN relaxation in a fixed cell, 4 runs (9 k-points): from 38 s (71 atoms, 5 steps) to 83 s (71 atoms, 10 steps) on 16 vCPUs (AMD EPYC), summing to 3.5 min.", "r²SCAN single point, 9 runs (71 atoms): from 33 s (9 k-points) to 72 s (9 k-points, spin-polarised) on 16 vCPUs (AMD EPYC), summing to 7.8 min.", "r²SCAN single point, 2 runs (9 atoms): 6 s (72 k-points) and 7 s (128 k-points) on 4 vCPUs (AMD EPYC).", "Together these used 3.4 vCPU-hours.", "Its runs, timed or not, include those on the perfect crystal, but not any shared ones behind its element's energy."]}}